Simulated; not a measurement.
{"formula": "HfB2O5", "space_group": "P2_1/c", "property": "relaxed structure and ground state", "method": {"name": "MS2", "program": "VASP 6.6.1", "in_general": "The crystal is relaxed with density functional theory in VASP, a plane-wave PAW code, using MS2, a meta-GGA functional, with spin. DFT starts from a learned potential's guess (PET-MAD or PET-OMat) where that lies near the starting structure, and from the starting structure too where the guess goes far. A few collinear magnetic orders are tried wherever a moment survives, and the relaxation keeps the starting symmetry unless such an order lowers it. All this is at 0 K, for perfectly ordered crystals, without zero-point energy, spin–orbit coupling, a Hubbard U or long-range dispersion forces. VASP gives the energies, forces and stresses, and our own optimiser moves the atoms and the cell, with the stress corrected for the finite cutoff. In our tests, runs on one structure settled in states up to 0.17 eV per atom apart, and volumes were up to 8% too small."}, "values": {"volume_Å3_per_atom": 8.42, "density_g_per_cm3": 6.9, "formation_energy_eV_per_atom": -2.876, "band_gap_eV": 4.73, "least_direct_gap_eV": 4.87, "magnetic_order": "none"}, "structure": {"cell": {"a": 4.372, "b": 6.892, "c": 8.945, "beta": 90.74}, "sites": [["Hf", "4e", 0.0012, 0.1125, 0.1708], ["B", "4e", 0.4646, 0.0871, 0.6666], ["B", "4e", 0.473, 0.7292, 0.5767], ["O", "4e", 0.212, 0.5904, 0.8209], ["O", "4e", 0.2312, 0.5966, 0.5321], ["O", "4e", 0.3038, 0.1552, 0.8078], ["O", "4e", 0.3291, 0.6049, 0.1508], ["O", "4e", 0.3465, 0.2217, 0.5545]], "relaxed_in": "MS2", "starting_structure": "a calculated one from the Materials Project", "before_relaxation": {"space_group": "P2_1/c", "cell": {"a": 4.373, "b": 6.889, "c": 8.959, "beta": 90.62}, "sites": [["Hf", "4e", 0.0008, 0.1119, 0.1705], ["B", "4e", 0.464, 0.0869, 0.6668], ["B", "4e", 0.4731, 0.7287, 0.5762], ["O", "4e", 0.2123, 0.5904, 0.8201], ["O", "4e", 0.2306, 0.5965, 0.5317], ["O", "4e", 0.3034, 0.155, 0.8086], ["O", "4e", 0.329, 0.6052, 0.1508], ["O", "4e", 0.3464, 0.2224, 0.5553]]}}, "notes_on_the_results": {"notes": ["Relaxed HfB₂O₅: space group P2_1/c, 32 atoms in the primitive cell, 8.42 Å³ per atom, 6.90 g/cm³", "Neighbours: Hf has 8 O at 2.07 to 2.40 Å [2 more O at 3.24 to 3.32 Å]. B1 and B2 have 4 O at 1.42 to 1.53 Å. O1 and O2 have 1 B at 1.42 to 1.45 Å and 2 Hf at 2.07 to 2.25 Å. O3 has 2 B at 1.50 and 1.53 Å (112° apart) and 2 Hf at 2.29 and 2.40 Å. O4 and O5 have 2 B at 1.46 to 1.47 Å (121 to 125° apart) and 1 Hf at 2.17 Å. The shortest Hf–Hf distance is 3.43 Å.", "Formation energy: −2.876 eV per atom, from hcp Hf (space group P6_3/mmc), α-rhombohedral B (space group R-3m) and O₂ molecules.", "Magnetism: no moments survive from a start with parallel spins.", "Band gap (MS2): 4.73 eV, indirect, from the zone-boundary point k = (0.5, 0, 0) to Γ. The least direct gap is 4.87 eV, at Γ. Here k is in the reciprocal axes of the conventional cell."]}, "run_times": {"this_calculation": ["The learned potential PET-MAD, first guess at the structure, which DFT may not use (32 atoms): 17 s on 4 vCPUs (Intel Xeon).", "VASP, MS2 single point (32 atoms, 24 k-points, spin-polarised, light settings): 13 min on 4 vCPUs (AMD EPYC).", "VASP, MS2 single point (32 atoms, 90 k-points): 3.5 min on 16 vCPUs (Intel Xeon).", "The learned potential PET-OMat, finite-difference Hessian to precondition DFT's relaxation (32 atoms): 13 s on 4 vCPUs (AMD EPYC).", "VASP, MS2 relaxation (32 atoms, 24 k-points, 3 steps): 4.0 min on 16 vCPUs (Intel Xeon).", "VASP, MS2 single point with band energies (32 atoms, 36 k-points, bands at 119 k-points): 14 min on 16 vCPUs (AMD EPYC).", "Together these used 6.8 vCPU-hours."]}}